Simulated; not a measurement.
{"formula": "MgCdSn2As4", "space_group": "I-4", "property": "point defect", "of": {"defect": "As vacancy"}, "method": {"name": "HSE06 supercell at one k-point, with the atoms held where r²SCAN+rVV10 left them after a search in PBEsol, and corrected for its size", "program": "VASP 6.6.1, with our DFT code for the band gap and the permittivities, our DFT code for the step to the valence-band top, and pydefect 0.10.1 for the correction", "known_error": "Seven anion vacancies' levels were 0.5 eV from measured ones on average. Any check of this hybrid's levels against measurement, here or in the notes, used r²SCAN's step from the supercell's highest filled level to the valence-band top. None was repeated with the hybrid's own step, which is used here. That step is calculated in our DFT code, and is taken to be the same in VASP."}, "notes": ["Charges from +3 to −1 were calculated, in a supercell of 48 atoms whose images lie 11.3 Å apart. There, at one mean-value k-point, away from Γ, VASP relaxed twelve defect structures with PBEsol, and then, with r²SCAN+rVV10, the best at each charge that the defect held. A relaxation stops, often at its first step in the second functional, once it is predicted to gain under 4 meV more in the first or 8 meV in the second, and that gain is counted. One that runs out of steps may have up to 50 meV left. The size correction (after Kumagai and Oba) uses a static permittivity of 13.8 to 14.3 by axis."], "caution": "The crystal's structure or ground state is in some doubt; see the notes after the results.", "structure": {"cell": {"a": 6.094, "c": 11.909}, "sites": [["Mg", "2a", 0, 0, 0], ["Cd", "2c", 0, 0.5, 0.25], ["Sn", "2b", 0, 0, 0.5], ["Sn", "2d", 0, 0.5, 0.75], ["As", "8g", 0.2469, 0.2521, 0.8765]], "relaxed_in": "r²SCAN+rVV10", "starting_structure": "a calculated one from the Open Quantum Materials Database"}, "values": {"host_band_gap_eV": 0.84, "stable_charges": [1, 0, -1], "transition_levels": [{"charges": "+1/0", "above_valence_band_eV": 0.39, "below_conduction_band_eV": 0.45}, {"charges": "0/-1", "above_valence_band_eV": 0.63, "below_conduction_band_eV": 0.21}]}, "ground_state": {"method": "r²SCAN+rVV10", "program": "our DFT code", "energy_above_hull_meV_per_atom": 0, "magnetic_order": "none"}, "notes_on_the_results": {"notes": ["VASP then ran HSE06 on three of the defect's structures and on the perfect cell, with the atoms held. Those are the states that were stable in r²SCAN or might become so, and the hybrid hasn't tested any other charge. The valence-band top is the perfect cell's highest level, moved by HSE06's own step from its k-point to the true top, and the gap of 0.8 eV is HSE06's by our DFT code. These values leave out spin–orbit coupling, which narrows the ground state's gap by 0.08 eV. The step from the perfect cell's highest filled level to the valence-band top is 0.24 eV, by two HSE06 runs in our DFT code on r²SCAN+rVV10's structures: the perfect supercell at its one k-point, and the crystal's own cell on a k-mesh. Having only one k-point shifts that level, usually downwards through the exact exchange, and counting the step from it cancels that error.", "As the Fermi level rises through the gap, the defect's charge goes from +1 to 0, then −1. (+1/0) lies 0.39 eV above the valence-band top and 0.45 eV below the conduction-band bottom. (0/−1) lies 0.63 eV above the valence-band top and 0.21 eV below the conduction-band bottom.", "Counting from the valence-band top, the study from r²SCAN+rVV10's energies, in the same gap, has (+1/0) at 0.34 eV; (0/−1) at 0.57 eV. Not all of that study's levels are settled.", "At a charge of +1, its nearest Mg (at first 2.61 Å away) moves about 0.25 Å outwards, its 2 nearest Sn (at first 2.61 Å away) move about 0.3 Å inwards, and its nearest Cd (at first 2.65 Å away) moves about 0.4 Å outwards. At a charge of 0, with one unpaired electron and 64% of the atoms' spin on two Sn and two As, its nearest Mg (at first 2.61 Å away) moves about 0.1 Å outwards, its 2 nearest Sn (at first 2.61 Å away) move about 0.4 Å inwards, and its nearest Cd (at first 2.65 Å away) moves about 0.35 Å outwards. At a charge of −1, its nearest Mg (at first 2.61 Å away) moves about 0.45 Å inwards, its 2 nearest Sn (at first 2.61 Å away) move about 0.4 Å inwards, and its nearest Cd (at first 2.65 Å away) moves about 0.35 Å outwards.", "The remaining notes are on the crystal's structure and ground state.", "At its size, the gap in r²SCAN+rVV10 is typically 20 to 40% too narrow, by our tests, and can be under half the real one."]}, "run_times": {"this_property": ["Our DFT code, r²SCAN single point, 2 runs (8 atoms): 11 s (4×4×4 k-mesh) and 19 s (200 k-points) on 4 vCPUs (AMD EPYC).", "Our DFT code, r²SCAN single point with band energies, 3 runs (8 atoms, 5×5×5 k-mesh): from 12 s (bands at 3 k-points) to 30 s (bands at 97 k-points) on 4 vCPUs (AMD EPYC), summing to 56 s.", "Our DFT code, HSE06 single point (8 atoms, 75 k-points): 43 s on 16 vCPUs (AMD EPYC).", "Our DFT code, r²SCAN DFPT Γ-point phonons, permittivity and Born charges with their ground state (8 atoms, 200 k-points, further k-points of its own for the field's response): 2.8 min on 16 vCPUs (AMD EPYC).", "pydefect, finite-size charge corrections, 13 runs: 2 to 3 s each on 4 vCPUs, summing to 31 s.", "Our DFT code, HSE06 single point of the perfect supercell for the step to the valence-band top (48 atoms, 1 k-point): 24 s on 16 vCPUs (Intel Xeon).", "Our DFT code, HSE06 single point with band edges for the step to the valence-band top (8 atoms, 125 k-points): 23 s on 16 vCPUs (Intel Xeon).", "Its runs, timed or not, include those on the perfect crystal, and the semilocal search for the defect's structures."]}}